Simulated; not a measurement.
{"what": "the Si 2p and O 1s XPS lines at a defect", "defect": "a vacancy of O", "place": "0.2 Å into the amorphous SiO₂ from interface 2, Si₃N₄ under SiO₂", "stack": "SiO₂ on Si₃N₄", "series": ["XPS lines: the O vacancy in a stack of SiO₂ on Si₃N₄, by its depth at interface 2, Si₃N₄ under SiO₂"], "model": "The clean cell has 264 atoms and is 11.3 × 11.3 Å in the plane. It repeats 14 Å of amorphous Si₃N₄ and 12 Å of amorphous SiO₂, with no vacuum. The two glasses are one small, fully bonded network, of about 2.8 g/cm³ in the nitride and 2.3 in the oxide. 7% of the nitride's atoms are H, which its band edges and permittivity leave out. The cell is one of 48 networks that were annealed by switching bonds under a model of springs, with 11 H atoms on chosen sorts of site. The learned potential PET-MAD relaxed the lowest, and r²SCAN chose among eight for a low energy, a clean gap and a usual density. The cell was aged until 47 anneals and pushes with PET-MAD proposed nothing that r²SCAN put 0.01 eV lower. r²SCAN then relaxed its atoms and its period. A real interface has many local structures, and this is only one.", "method": "XPS binding energies by ΔSCF in VASP 6.6.1, with plane waves to 420 eV and PAW potentials, in the screened hybrid HSE06, the meta-GGA r²SCAN and the GGA PBEsol, each self-consistent. A binding energy is the total energy with one core electron taken from one atom, less the ground state's, with the atoms held. The valence electrons relax about the hole. The hole is spherical and has no spin, and the other core electrons are frozen, so there are no multiplets, spin–orbit splittings, satellites or widths. The structures were relaxed beforehand in our DFT code's HSE06. The runs have the one k-point (¼, ¼, ¼). The electron leaves the cell, and the hole's periodic images are removed by this study's own solution of Komsa and Pasquarello's model, with the layers' calculated optical permittivities. That leaves a lone hole at its nearest interface, with the thick layer on each side going on for ever, and with any layer of under 8.5 Å between them as it is. No layer has free carriers. The defect has the lowest form that a search found near its site, from starts that were built by rule or proposed by learned potentials. It's named as it was built, and its bonds show what it became. Only a few of the added and near atoms have a hole. Most near ones were picked for a bond to an added atom or for the largest change of their potential in our DFT code, so they aren't typical. Each charge has the spin that a search for lower electronic states found in our DFT code, and keeps it with the hole. Of the charges that stayed at the defect, those given are up to three that HSE06 has lowest as the Fermi level crosses the gap of amorphous Si₃N₄, with the one at its top, and the neutral one of a bare O vacancy. None under −4 was tried, and those over +4 only for some impurities and added protons. The defect's own images are removed by that model too, with static permittivities, and its cell is lined up with the clean stack at the far atoms. The PAW files are H, N, O and Si_GW. VASP's warning from BRMIX comes once, as a charged cell's run starts from neutral atoms' densities, and is harmless there. Where mixing didn't settle, a run went on by direct minimisation, and any error from FEXCP is that first try's.", "known_errors": "Against measurements, this study's HSE06 values (r²SCAN's at metals) were off on average by 0.32 eV (28.4%) in 55 shifts of atoms at interfaces or defects (with the right sign in 50 of the 51 of 0.3 eV or more), 0.33 eV (12.1%) in 16 shifts between layers (with the right sign in 16 of the 16 of 0.3 eV or more) and 0.42 eV (42% of a typical shift of 1 eV) in 38 lines counted from another element's or from a metal's Fermi level. Our marks are 25% with nine right signs in ten for each of the first two groups, and 0.5 eV for the third. By those, the first misses. Without GeO₂'s values, whose miss led us to change Ge's PAW file, the first group was 0.29 eV (26.6%) off, and the first misses. 49 more measured values have no calculated one. A measured peak's assignment to a bonding is itself often inferred, and some were measured on another shell, as Ga's and Ge's 3d. Of the shifts in the first two groups, Si's 36 were 0.20 eV (10.8%) off; O's 12 were 0.50 eV (32.1%) off. As a test of the frozen core, HSE06's shifts between gas molecules were set against all-electron ΔSCF in PySCF: Si 2p was, on average over 5 shifts, 0.26 eV (12%) too large; O 1s was, on average over 15 shifts, 0.02 eV (1%) off. In r²SCAN, a cell of twice the area moved six shifts in three clean stacks by up to 0.04 eV (4% of a shift of 1 eV), and a 4 × 4 mesh of k-points by up to 0.01. A shift between two layers includes this model's interface dipole. Its error can only be judged from the band offsets, which have the functional's own error too. In our DFT code's HSE06 its barrier for holes from amorphous Si₃N₄ into amorphous SiO₂, as a mean over its interfaces, is 0.28 eV (11%) under one laboratory's measurement. Over this study's defects the size checks average 0.02, 0.03 and 0.07 eV at charges 0, ±1 and ±2 (about 9, 3 and 6% of the initial-state changes), though far-reaching forms have none. At ±3 and ±4, where few have one, the correction for the defect's images averages 0.4 eV (25%). No higher charge has one, so those are the least sure. ", "notes": ["With the defect in charge +2, the defect has rebonded, and left the site at which it was built.", "A hole and its periodic images can pull an empty level under the filled ones, and the lowest state then has electrons in that level, which sudden photoemission need not put there. Where that happened or was likely, or the run didn't settle, the value is instead that of the state which direct minimisation reaches from the ground state's orbitals, with no empty bands, of which VASP warns. That is so in r²SCAN and PBEsol for Si153 in charge +2."], "conventions": "A shift is positive where the binding energy is higher, and counts from a layer's mean line in the clean stack: Si 2p from that of the amorphous Si₃N₄ and O 1s from that of the amorphous SiO₂. A mean line is that of the layer's regular inner atoms, with their mean initial state and the mean screening of up to three of them. A shift's initial-state part is that of the core's Kohn–Sham level in the ground state, and its final-state part is the rest, which comes from how the hole is screened. Each binding energy is calculated as a difference from the same line in a gas, and put on an absolute scale by the measured Si 2p at 107.3 eV in SiH₄ (as given in Ozaki, arXiv:1607.05544, 2016) and O 1s at 539.9 eV in H₂O (as given in Huang, J. Chem. Theory Comput., 20, 7990, 2024). A shift uses no measured value. The valence edge of amorphous Si₃N₄ is its bulk's, at the layer's middle in the clean stack, in each functional's own bands, and a crystal's includes spin–orbit coupling. Its distance from this cell's last filled level is our DFT code's, with r²SCAN's for PBEsol. A measurement from the Fermi level is higher by that level's height over the edge. An IAO charge is an atom's charge in our DFT code's intrinsic atomic orbitals, in HSE06, without the hole. Atoms keep their numbers in the clean stack. A depth counts from the plane that divides two layers, which an interface's own atoms can lie on either side of. Both interfaces are Si₃N₄ under SiO₂. Added atoms follow the last. A change is an atom's binding energy with the defect, less its own in the clean stack. Places in Å count from the defect's centre, with z across the layers. In the model of the images the defect is three Gaussian charges of either sign, at that centre and 4 Å above and below it, which add up to its own and are fitted to the far atoms' levels. A size check is what a cell of twice the area, relaxed again, would add to a line's initial-state part, going by the potential at that atom in our DFT code's HSE06. The values don't include it.", "mean_lines_of_the_clean_stack": [{"line": "Si 2p", "layer": "amorphous Si₃N₄", "inner_atoms": 32, "of_which_a_hole_counts_in_the_mean": 3, "shift_eV": "the zero", "Si 2p binding energy from the valence edge of amorphous Si₃N₄, eV": {"HSE06": 100.42, "r²SCAN": 100.98, "PBEsol": 101.09}, "standard_deviation_of_their_initial_state_shifts_in_PBEsol_eV": 0.3, "slope_of_the_layer's_initial_state_shifts_along_z_in_PBEsol_eV_per_nm": 0.0, "part of the line that is screening by the other layers, in the continuum model, eV": 0.04}, {"line": "Si 2p", "layer": "amorphous SiO₂", "inner_atoms": 17, "of_which_a_hole_counts_in_the_mean": 3, "shift_eV": {"HSE06": 1.57, "r²SCAN": 1.61, "PBEsol": 1.51}, "Si 2p binding energy from the valence edge of amorphous Si₃N₄, eV": {"HSE06": 101.99, "r²SCAN": 102.59, "PBEsol": 102.6}, "standard_deviation_of_their_initial_state_shifts_in_PBEsol_eV": 0.21, "slope_of_the_layer's_initial_state_shifts_along_z_in_PBEsol_eV_per_nm": 0.02, "part of the line that is screening by the other layers, in the continuum model, eV": -0.1}, {"line": "O 1s", "layer": "amorphous SiO₂", "inner_atoms": 36, "of_which_a_hole_counts_in_the_mean": 3, "shift_eV": "the zero", "O 1s binding energy from the valence edge of amorphous Si₃N₄, eV": {"HSE06": 530.97, "r²SCAN": 531.64, "PBEsol": 531.89}, "standard_deviation_of_their_initial_state_shifts_in_PBEsol_eV": 0.14, "slope_of_the_layer's_initial_state_shifts_along_z_in_PBEsol_eV_per_nm": 0.02, "part of the line that is screening by the other layers, in the continuum model, eV": -0.1}], "the_same_atoms_in_the_clean_stack": [{"atom": "Si153", "place": "0.8 Å into the amorphous SiO₂ from interface 2", "bonds_angstrom": {"O192": 1.621, "O231": 1.631, "O238": 1.643, "N20": 1.709}, "iao_charge": 1.75, "Si 2p shift, eV": {"HSE06": 1.22, "r²SCAN": 1.25, "PBEsol": 1.16}, "parts_of_PBEsol's_shift_eV": {"initial_state": 0.58, "final_state": 0.58}}, {"atom": "Si112", "place": "1.3 Å into the amorphous Si₃N₄ from interface 2", "bonds_angstrom": {"O192": 1.594, "O208": 1.625, "N17": 1.688, "N41": 1.699}, "iao_charge": 1.66, "Si 2p shift, eV": {"HSE06": 0.36, "r²SCAN": 0.4, "PBEsol": 0.36}, "parts_of_PBEsol's_shift_eV": {"initial_state": -0.05, "final_state": 0.41}}, {"atom": "O228", "place": "1.6 Å into the amorphous SiO₂ from interface 2", "bonds_angstrom": {"Si179": 1.611, "Si141": 1.624}, "bond_angles_degrees": [130], "iao_charge": -0.91, "O 1s shift, eV": {"HSE06": -0.31, "r²SCAN": -0.32, "PBEsol": -0.32}, "parts_of_PBEsol's_shift_eV": {"initial_state": 0.05, "final_state": -0.37}}], "with_the_defect": [{"charge": "+2", "net_spin_moment_mu_B": 0, "Fermi levels at which our DFT code's HSE06 has it lowest of the charges that stayed at the defect, in eV over the valence edge of amorphous Si₃N₄ where that layer comes nearest, in a gap of 4.44 eV": [0.0, 0.22], "place": "0.2 Å into the amorphous SiO₂ from interface 2", "new_bonds_angstrom": {"N37–Si119": 1.83, "Si112–O261": 1.66, "Si153–O228": 1.83}, "broken_bonds_angstrom": {"Si119–O261": 2.58}, "atoms_with_a_hole": [{"atom": "Si153", "which": "2.5 Å from the defect's centre", "place": "1.2 Å into the amorphous SiO₂ from interface 2", "bonds_angstrom": {"O231": 1.593, "O238": 1.608, "N20": 1.674, "O228": 1.834}, "iao_charge": 1.75, "Si 2p shift, eV": {"HSE06": 3.12, "r²SCAN": 3.11, "PBEsol": 2.91}, "parts_of_PBEsol's_shift_eV": {"initial_state": 2.48, "final_state": 0.43}, "change_eV": {"HSE06": 1.9, "r²SCAN": 1.86, "PBEsol": 1.75}, "parts_of_PBEsol's_change_eV": {"initial_state": 1.9, "final_state": -0.15}, "size_check_eV": 0.08}, {"atom": "Si112", "which": "1.6 Å from the defect's centre", "place": "1.3 Å into the amorphous Si₃N₄ from interface 2", "bonds_angstrom": {"O208": 1.654, "O261": 1.66, "N41": 1.697, "N17": 1.706}, "iao_charge": 1.66, "Si 2p shift, eV": {"HSE06": 2.09, "r²SCAN": 2.08, "PBEsol": 1.95}, "parts_of_PBEsol's_shift_eV": {"initial_state": 1.64, "final_state": 0.31}, "change_eV": {"HSE06": 1.73, "r²SCAN": 1.69, "PBEsol": 1.6}, "parts_of_PBEsol's_change_eV": {"initial_state": 1.7, "final_state": -0.1}, "size_check_eV": -0.07}, {"atom": "O228", "which": "4.3 Å from the defect's centre", "place": "1.6 Å into the amorphous SiO₂ from interface 2", "bonds_angstrom": {"Si179": 1.759, "Si141": 1.763, "Si153": 1.834}, "bond_angles_degrees": [90, 116, 122], "iao_charge": -0.83, "O 1s shift, eV": {"HSE06": 2.33, "r²SCAN": 2.27, "PBEsol": 2.15}, "parts_of_PBEsol's_shift_eV": {"initial_state": 2.96, "final_state": -0.81}, "change_eV": {"HSE06": 2.64, "r²SCAN": 2.59, "PBEsol": 2.47}, "parts_of_PBEsol's_change_eV": {"initial_state": 2.91, "final_state": -0.44}, "size_check_eV": 0.1}], "near_atoms_angstrom": {"Si112": [0.42, 0.09, 1.5], "O208": [-0.74, -1.05, 1.21], "O261": [1.15, 1.28, 0.59], "O231": [-1.78, 0.48, -1.27], "Si153": [-1.29, 1.96, -0.93], "N17": [1.88, -0.74, 1.84], "Si137": [-1.95, -1.2, -1.54], "O238": [0.19, 2.46, -1.34], "N41": [-0.49, 0.96, 2.63], "O223": [-0.61, -1.63, -2.27], "N20": [-1.58, 2.42, 0.65], "Si180": [1.2, 2.79, -0.08], "Si101": [-2.19, -1.85, 1.16], "O263": [-2.11, -2.31, -0.37], "O204": [0.66, 0.33, -3.31], "Si177": [-1.78, 2.04, 2.26], "Si119": [3.34, 0.11, 1.26], "O228": [-2.06, 3.56, -1.38]}, "PBEsol's initial-state changes of the near atoms' lines, with no hole, eV": {"Si112 2p": 1.7, "O208 1s": 1.13, "O261 1s": 1.6, "O231 1s": 1.68, "Si153 2p": 1.9, "N17 1s": 1.2, "Si137 2p": 1.04, "O238 1s": 1.18, "N41 1s": 1.05, "O223 1s": 0.96, "N20 1s": 1.14, "Si180 2p": 1.38, "Si101 2p": 1.18, "O263 1s": 0.66, "O204 1s": 0.67, "Si177 2p": 1.06, "Si119 2p": 1.36}}, {"charge": "0", "net_spin_moment_mu_B": 0, "Fermi levels at which our DFT code's HSE06 has it lowest of the charges that stayed at the defect, in eV over the valence edge of amorphous Si₃N₄ where that layer comes nearest, in a gap of 4.44 eV": [0.23, 4.44], "place": "0.2 Å into the amorphous SiO₂ from interface 2", "new_bonds_angstrom": {"Si112–Si153": 2.3}, "atoms_with_a_hole": [{"atom": "Si153", "which": "1.4 Å from the defect's centre", "place": "0.5 Å into the amorphous SiO₂ from interface 2", "bonds_angstrom": {"O231": 1.63, "O238": 1.659, "N20": 1.724, "Si112": 2.304}, "iao_charge": 1.33, "Si 2p shift, eV": {"HSE06": 0.28, "r²SCAN": 0.27, "PBEsol": 0.27}, "parts_of_PBEsol's_shift_eV": {"initial_state": 0.07, "final_state": 0.2}, "change_eV": {"HSE06": -0.94, "r²SCAN": -0.99, "PBEsol": -0.89}, "parts_of_PBEsol's_change_eV": {"initial_state": -0.51, "final_state": -0.38}, "size_check_eV": 0.0}, {"atom": "Si112", "which": "1.4 Å from the defect's centre", "place": "1.2 Å into the amorphous Si₃N₄ from interface 2", "bonds_angstrom": {"O208": 1.645, "N41": 1.715, "N17": 1.727, "Si153": 2.304}, "iao_charge": 1.17, "Si 2p shift, eV": {"HSE06": -0.36, "r²SCAN": -0.37, "PBEsol": -0.32}, "parts_of_PBEsol's_shift_eV": {"initial_state": -0.39, "final_state": 0.07}, "change_eV": {"HSE06": -0.72, "r²SCAN": -0.77, "PBEsol": -0.68}, "parts_of_PBEsol's_change_eV": {"initial_state": -0.34, "final_state": -0.34}, "size_check_eV": -0.01}, {"atom": "O228", "which": "4.6 Å from the defect's centre", "place": "1.6 Å into the amorphous SiO₂ from interface 2", "bonds_angstrom": {"Si179": 1.609, "Si141": 1.62}, "bond_angles_degrees": [130], "iao_charge": -0.91, "O 1s shift, eV": {"HSE06": -0.38, "r²SCAN": -0.39, "PBEsol": -0.39}, "parts_of_PBEsol's_shift_eV": {"initial_state": -0.04, "final_state": -0.35}, "change_eV": {"HSE06": -0.07, "r²SCAN": -0.07, "PBEsol": -0.07}, "parts_of_PBEsol's_change_eV": {"initial_state": -0.09, "final_state": 0.02}, "size_check_eV": 0.0}], "near_atoms_angstrom": {"Si153": [-0.69, 1.13, -0.33], "Si112": [0.11, -0.16, 1.41], "O231": [-1.68, 0.14, -1.17], "O208": [-0.8, -1.5, 1.66], "O238": [0.36, 2.16, -1.09], "N17": [1.72, -0.63, 1.82], "O261": [1.7, 1.76, 1.04], "N41": [-0.59, 0.84, 2.61], "N20": [-1.53, 2.3, 0.61], "Si137": [-1.91, -1.46, -1.49], "O223": [-0.66, -1.9, -2.38], "Si119": [2.83, 0.62, 1.28], "Si180": [1.37, 2.93, -0.04], "O263": [-1.92, -2.58, -0.32], "O204": [0.68, 0.24, -3.2], "Si101": [-2.19, -2.17, 1.21], "Si177": [-1.81, 1.99, 2.23], "O228": [-2.08, 3.9, -1.39]}, "PBEsol's initial-state changes of the near atoms' lines, with no hole, eV": {"Si153 2p": -0.51, "Si112 2p": -0.34, "O231 1s": 0.06, "O208 1s": -0.14, "O238 1s": -0.08, "N17 1s": 0.04, "O261 1s": 0.06, "N41 1s": -0.16, "N20 1s": -0.17, "Si137 2p": -0.04, "O223 1s": 0.14, "Si119 2p": -0.08, "Si180 2p": -0.04, "O263 1s": -0.02, "O204 1s": 0.02, "Si101 2p": -0.12, "Si177 2p": -0.14}}], "agreement_of_the_functionals_on_the_changes": {"margin": 0.1, "all methods": {"on_each_atom's_sign": {"agree": 5, "disagree": 0, "too_close_to_tell": 1}, "on_each_pair's_order": {"agree": 15, "disagree": 0}}, "r²SCAN against HSE06": {"on_each_atom's_sign": {"agree": 5, "disagree": 0, "too_close_to_tell": 1}, "on_each_pair's_order": {"agree": 15, "disagree": 0}, "mean_difference": -0.0383, "mean_absolute_difference_as_percent_of_the_mean_size": 2.9, "mean_absolute_difference_in_changes_between_atoms_as_percent_of_their_mean_size": 1.1}, "PBEsol against HSE06": {"on_each_atom's_sign": {"agree": 5, "disagree": 0, "too_close_to_tell": 1}, "on_each_pair's_order": {"agree": 15, "disagree": 0}, "mean_difference": -0.06, "mean_absolute_difference_as_percent_of_the_mean_size": 6.7, "mean_absolute_difference_in_changes_between_atoms_as_percent_of_their_mean_size": 6.5}}, "median minutes for one hole on 32 CPUs, with each functional starting from the last one's orbitals": {"PBEsol": 3.2, "r²SCAN": 3.9, "HSE06": 16.2}, "run_times": ["single points of the ground state in VASP, in PBEsol, then r²SCAN, then HSE06, 3 runs (263 to 264 atoms): 1,607 to 3,114 s each on 32 vCPUs (AMD EPYC, Intel Xeon).", "single points with a core hole in VASP, in PBEsol, then r²SCAN, then HSE06, 18 runs (263 to 264 atoms): 1,031 to 2,708 s each on 32 vCPUs (AMD EPYC, Intel Xeon).", "single points with a core hole and no empty bands in VASP, from PBEsol's ground state, in PBEsol, then r²SCAN (263 atoms): 622 s on 32 vCPUs (AMD EPYC)."]}